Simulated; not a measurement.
{"formula": "Mg2TeS", "space_group": "P3m1", "property": "quasiparticle band gap", "method": {"name": "G₀W₀ from r²SCAN, without phonons or spin–orbit coupling, but for the values that name the coupling", "program": "dft", "known_error": "In our tests on 16 semiconductors with heavy atoms, none an oxide, G₀W₀ from r²SCAN missed the measured band gap by 0.2 eV on average without spin–orbit coupling, and by 0.13 with it."}, "notes": ["For the gap with spin–orbit coupling, each band edge is moved as the coupling moves it in r²SCAN.", "Excitons absorb light below this gap: by some tens of meV in a covalent semiconductor, by up to several tenths of an eV in an oxide, and by 1 to 4 eV where molecular ions or separate groups, such as NO₂⁻ or VO₄³⁻, hold them.", "The DFT code gives the quasiparticle levels, and our own scripts extrapolate them in plane waves and k-points and interpolate them onto a denser mesh of k-points."], "caution": "Some of these results are doubtful; see the notes after them.", "structure": {"cell": {"a": 4.275, "c": 6.96}, "sites": [["Mg", "1a", 0, 0, 0], ["Mg", "1b", "1/3", "2/3", 0.4371], ["Te", "1a", 0, 0, 0.5984], ["S", "1b", "1/3", "2/3", 0.0867]], "relaxed_in": "r²SCAN+rVV10", "starting_structure": "a calculated one from the Open Quantum Materials Database"}, "values": {"band_gap_eV": 3.33, "gap_type": "direct, or nearly so", "valence_top_at": "Γ", "conduction_bottom_at": "Γ", "least_direct_gap_eV": 3.33, "numerical_error_eV": 0.06, "quasiparticle_weight_at_valence_top": 0.8, "quasiparticle_weight_at_conduction_bottom": 0.82, "gap_between_the_same_states_in_r²SCAN_eV": 2.16, "gap_between_the_same_states_with_bare_exchange_eV": 7.7, "band_gap_with_spin_orbit_eV": 3.06, "least_direct_gap_with_spin_orbit_eV": 3.06}, "ground_state": {"method": "r²SCAN+rVV10", "program": "dft", "energy_above_hull_meV_per_atom": 91, "band_gap_eV": 2.1, "band_gap_with_spin_orbit_eV": 1.83, "magnetic_order": "none"}, "notes_on_the_results": {"notes": ["G₀W₀ starts from r²SCAN without rVV10, whose gap on this structure is 2.16 eV.", "Other k-points, in another valley or along a flat band, lie so near an edge in energy that whether the gap is direct is too close to tell. Taken at face value, the valence band is 0.04 eV lower at A than at Γ.", "On 72 k-points, with the screening and the empty bands cut off at 100 eV, G₀W₀'s gap is an unconverged 3.13 eV. Extrapolating the mesh, from 32 and 72 points, changes that by 0.00 eV. Extrapolating the basis, by runs with harder PAW files and cutoffs of up to 260 eV on a coarser mesh, and by a remainder that is fitted to higher cutoffs in small cells, changes it by +0.19 eV. The numerical error is about ±0.06 eV, mostly from the basis.", "The remaining notes are on the crystal's structure and ground state.", "Another structure of this formula, one from Alexandria in space group I-42d, lies 35 meV per atom below the crystal."]}, "run_times": {"this_property": ["G₀W₀@r²SCAN quasiparticle energies with their ground state, 6 runs (4 atoms): from 6 s (2×2×2 k-mesh, 271 bands, 100 eV screening cutoff) to 44 s (2×2×2 k-mesh, 1,070 bands, 260 eV screening cutoff) on 4 vCPUs (Intel Xeon), summing to 1.9 min.", "r²SCAN+rVV10 single point with band energies (4 atoms, 108 k-points, bands at 10 k-points): 8 s on 4 vCPUs (Intel Xeon).", "r²SCAN single point, 2 runs (4 atoms): 9 s (108 k-points) and 10 s (450 k-points) on 4 vCPUs (AMD EPYC).", "r²SCAN single point with band energies, 2 runs (4 atoms, 108 k-points): 6 s (bands at 3 k-points) and 11 s (bands at 69 k-points) on 4 vCPUs (AMD EPYC).", "r²SCAN+SOC single point with band energies (4 atoms, 108 k-points, with a search for the band edges over many further k-points): 4 s on 16 vCPUs (AMD EPYC).", "Together these used 12 vCPU-minutes."]}}